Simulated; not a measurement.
{"formula": "La3Cu2In3", "space_group": "P-62m", "property": "relaxed structure and formation energy", "method": {"name": "r²SCAN", "program": "dft", "known_error": "On alloys and other crystals with few anions or none in our tests, it missed measured formation enthalpies by 0.05 eV per atom and volumes by 1.5% on average. Its competing phases and elements may have used any of our builds. Put on one zero, their energies agreed within 0.13 meV per atom in nine of ten, but about one magnetic run in fifty ended in another state."}, "notes": ["A learned potential took the relaxation's first steps, and DFT finished it. No distortion of lower symmetry was looked for, except any that an order of spins or orbitals brings, so the crystal may be unstable against one.", "The hull is built from a list of measured and predicted phases of these elements, in the same method. Most of those were relaxed by a learned potential and then loosely by DFT, which in a few left the potential's cell as it was.", "In our tests the cohesive energies of 22 transition metals missed by 0.4 eV per atom on average, and a compound carries its elements' errors in proportion.", "The states at the Fermi level are averaged over about 0.1 eV.", "The formation energy is relative to double hcp La, fcc Cu and tetragonal In."], "values": {"formation_energy_eV_per_atom": -0.432, "energy_above_hull_meV_per_atom": 78, "cohesive_energy_eV_per_atom": 3.78, "band_gap_eV": 0.0, "states_at_fermi_level_per_eV_per_atom": 0.58, "unenhanced_sommerfeld_coefficient_mJ_per_K2_per_mol_of_atoms": 1.36, "density_g_per_cm3": 7.03, "volume_Å3_per_atom": 26.23, "magnetic_order": "none", "dimensions_of_bonding": 3, "is_polar": false, "nearest_neighbours_Å": {"Cu–In": 3.01, "La–Cu": 3.1}, "neighbours": {"La": "4 Cu at 3.10 Å and 6 In at 3.41 Å", "Cu": "3 In at 3.01 Å and 6 La at 3.10 Å", "In": "2 Cu at 3.01 Å, 2 In at 3.16 Å and 6 La at 3.41 Å"}, "lowest_mixture_of_other_formulas": [{"formula": "LaIn", "space_group": "I4/mmm", "share_of_atoms": 0.65, "formation_energy_eV_per_atom": -0.66, "structure_is_from": "our own calculations"}, {"formula": "LaCu5In", "space_group": "Pnnm", "share_of_atoms": 0.35, "formation_energy_eV_per_atom": -0.233, "structure_is_from": "the Materials Project"}], "energy_above_that_mixture_meV_per_atom": 78}, "structure": {"cell": {"a": 7.704, "c": 4.082}, "sites": [["La", "3f", 0.4085, 0, 0], ["Cu", "2d", "1/3", "2/3", 0.5], ["In", "3g", 0.763, 0, 0.5]], "relaxed_in": "r²SCAN", "before_relaxation": {"source": "a guess, made by putting other elements into a known structure and scaling its cell", "space_group": "P-62m", "cell": {"a": 7.879, "c": 3.904}, "sites": [["La", "3f", 0.4101, 0, 0], ["Cu", "2d", "1/3", "2/3", 0.5], ["In", "3g", 0.7572, 0, 0.5]]}}, "notes_on_the_results": {"notes": ["Another structure of this formula, one from Alexandria in space group C2/m, lies 42 meV per atom below the crystal. That structure has a formation energy of −0.474 eV per atom and 26.0 Å³ per atom, and is listed with 8 atoms in its primitive cell. On its own mesh of k-points, that structure's gap is zero in r²SCAN.", "No lower state came from starting with parallel or opposed spins."]}, "run_times": {"relaxation_and_ground_state": ["The learned potential PET-MAD, first guess at the structure, which DFT may not use (8 atoms): 10 s on 4 vCPUs (AMD EPYC).", "r²SCAN single point, 11 runs: from 13 s (8 atoms, 225 k-points, light settings) to 90 s (16 atoms, 5×5×5 k-mesh, spin-polarised, light settings) on 4 vCPUs (Intel Xeon), summing to 5.5 min.", "r²SCAN single point, 3 runs (16 atoms, spin-polarised, light settings): from 24 s (5×5×5 k-mesh) to 50 s (162 k-points) on 16 vCPUs, summing to 1.8 min.", "r²SCAN relaxation (8 atoms, 250 k-points, 4 steps): 32 s on 4 vCPUs (Intel Xeon).", "r²SCAN relaxation (8 atoms, 588 k-points, 5 steps): 12 s on 16 vCPUs (AMD EPYC).", "r²SCAN single point with band energies (8 atoms, 250 k-points, bands at 120 k-points): 19 s on 16 vCPUs (Intel Xeon).", "Together these used 61 vCPU-minutes."]}}